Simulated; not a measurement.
{"formula": "Mg10Si3O14(OH)4", "space_group": "Pnnm", "property": "relaxed structure and ground state", "method": {"name": "optB88-vdW", "program": "VASP 6.6.1", "in_general": "The crystal is relaxed with density functional theory in VASP, a plane-wave PAW code, using optB88-vdW, a nonlocal van der Waals functional, with spin. DFT starts from a learned potential's guess (PET-MAD or PET-OMat) where that lies near the starting structure, and from the starting structure too where the guess goes far. A few collinear magnetic orders are tried wherever a moment survives, and the relaxation keeps the starting symmetry unless such an order lowers it. All this is at 0 K, for perfectly ordered crystals, without zero-point energy, spin–orbit coupling or a Hubbard U. VASP gives the energies, forces and stresses, and our own optimiser moves the atoms and the cell, with the stress corrected for the finite cutoff."}, "values": {"volume_Å3_per_atom": 9.05, "density_g_per_cm3": 3.25, "formation_energy_eV_per_atom": -2.716, "band_gap_eV": 5.23, "least_direct_gap_eV": 5.23, "magnetic_order": "none"}, "structure": {"cell": {"a": 5.133, "b": 14.059, "c": 8.776}, "sites": [["Mg", "4e", 0, 0, 0.3416], ["Mg", "4f", 0, 0.5, 0.3217], ["Mg", "4g", 0.3315, 0.1741, 0], ["Mg", "8h", 0.1584, 0.8232, 0.1761], ["H", "8h", 0.0783, 0.1907, 0.3976], ["Si", "2a", 0, 0, 0], ["Si", "4g", 0.0143, 0.3764, 0], ["O", "4g", 0.0075, 0.2584, 0], ["O", "4g", 0.2943, 0.5859, 0], ["O", "4g", 0.3055, 0.9207, 0], ["O", "8h", 0.0181, 0.2472, 0.3413], ["O", "8h", 0.1449, 0.0735, 0.1456], ["O", "8h", 0.1682, 0.4137, 0.1569]], "relaxed_in": "optB88-vdW", "starting_structure": "a published one from the Crystallography Open Database, whose coordinates are uncertain", "before_relaxation": {"space_group": "Pnn2", "cell": {"a": 5.109, "b": 14.024, "c": 8.733}, "sites": [["Mg", "2a", 0, 0, 0], ["Mg", "2a", 0, 0, 0.317], ["Mg", "2b", 0, 0.5, 0.3339], ["Mg", "2b", 0, 0.5, 0.9755], ["Mg", "4c", 0.1539, 0.176, 0.8383], ["Mg", "4c", 0.1642, 0.1775, 0.4873], ["Mg", "4c", 0.1721, 0.3269, 0.1572], ["H", "4c", 0.1, 0.8, 0.0625], ["H", "4c", 0.18, 0.73, 0.2125], ["Si", "2a", 0, 0, 0.6548], ["Si", "4c", 0.0141, 0.6234, 0.6574], ["O", "4c", 0.0048, 0.7402, 0.6555], ["O", "4c", 0.012, 0.7552, 0.0005], ["O", "4c", 0.022, 0.7505, 0.3174], ["O", "4c", 0.144, 0.924, 0.5094], ["O", "4c", 0.147, 0.9298, 0.8006], ["O", "4c", 0.153, 0.5855, 0.5026], ["O", "4c", 0.185, 0.5889, 0.8146], ["O", "4c", 0.1931, 0.5783, 0.1575], ["O", "4c", 0.2088, 0.9153, 0.1689]]}}, "measured": ["Measured at an unlisted temperature: a = 5.089 Å, b = 13.968 Å and c = 8.696 Å (Pacalo and Parise, American Mineralogist 77, 681, 1992; COD 9001445). That crystal was made under high pressure. The relaxed volume is 2.5% larger. In the measured cell, the relaxed fractional coordinates put every atom but H within 0.02 Å of its measured place, and every H within 0.11 Å. A measured place of H is often rough, above all where it was found with X-rays, which hardly see H and put it too near the atom that it is bonded to.", "The calculation began from the structure of COD 9007379 (Koch-Müller et al., Physics and Chemistry of Minerals, 2005)."], "notes_on_the_results": {"notes": ["Relaxed Mg₁₀Si₃O₁₄(OH)₄: space group Pnnm, 70 atoms in the primitive cell, 9.05 Å³ per atom, 3.25 g/cm³", "The crystal began in space group Pnn2 with 70 atoms in the primitive cell, and ended within 0.03 Å of this higher symmetry.", "Neighbours: Mg1, Mg2 and Mg3 have 6 O at 2.02 to 2.29 Å [MgO₆ octahedron, uneven bonds, angles 73 to 100°]. Mg4 has 6 O at 1.98 to 2.20 Å [MgO₆ octahedron, uneven bonds, angles 75 to 100°]. H has 1 O at 0.99 Å, and faces 1 O at 1.85 Å (O–H···O 177°). Si1 has 6 O (4 at 1.80 and 2 at 1.92 Å) [SiO₆ octahedron]. Si2 has 4 O (1 at 1.66 and 3 at 1.67 Å) [SiO₄ tetrahedron]. O1 and O6 have 1 Si at 1.66 to 1.67 Å and 3 Mg at 2.04 to 2.14 Å. O2 has 1 Si at 1.67 Å and 2 Mg at 2.12 Å. O3 has 1 Si at 1.92 Å and 5 Mg (2 at 2.17, 2 at 2.20 and 1 at 2.29 Å). O4 has 1 H at 0.99 Å and 3 Mg (2 at 1.98 and 1 at 2.02 Å). O5 has 1 Si at 1.80 Å and 4 Mg at 2.11 to 2.15 Å. The shortest Mg–Mg distance is 2.78 Å, Mg–Si 2.98 Å and Si–Si 3.48 Å.", "DFT ends in this structure both from the starting structure and from a learned potential's guess.", "Formation energy: −2.716 eV per atom, from hcp Mg (space group P6_3/mmc), H₂ molecules, Si (space group Fd-3m) and O₂ molecules.", "Magnetism: no moments survive from a start with parallel spins.", "Band gap (optB88-vdW): 5.23 eV, direct, at Γ."]}, "run_times": {"this_calculation": ["The learned potential PET-MAD, first guess at the structure, which DFT may not use (70 atoms): 20 s on 4 vCPUs (AMD EPYC).", "VASP, optB88-vdW single point, 2 runs (70 atoms, spin-polarised, light settings): 7.4 min (8 k-points) and 12 min (12 k-points) on 32 vCPUs.", "The learned potential PET-OMat, finite-difference Hessian to precondition DFT's relaxation, 3 runs (70 atoms): 22 to 34 s each on 4 vCPUs, summing to 89 s.", "VASP, optB88-vdW relaxation, 3 runs (70 atoms): from 18 min (36 k-points, 3 steps) to 71 min (6 k-points, 17 steps) on 32 vCPUs, summing to 2.1 h.", "VASP, optB88-vdW single point with band energies (70 atoms, 16 k-points, bands at 51 k-points): 18 min on 32 vCPUs (AMD EPYC).", "Together these used 86 vCPU-hours."]}}